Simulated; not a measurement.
{"formula": "Pb3GeSe4", "space_group": "R3m", "property": "refractive index and optical absorption", "method": {"name": "r²SCAN+rVV10 by independent particles, moved to HSE06's gap, without excitons, local fields, phonons or spin–orbit coupling", "program": "dft", "known_error": "In our test on PbTe, whose gap spin–orbit coupling nearly closes, this method falsely made it a solar cell of 28% efficiency."}, "notes": ["If p, d or f levels of Pb form a band edge, spin–orbit coupling mixes them, which can brighten a weak or forbidden transition, though not one that parity forbids.", "The onsets share the error of HSE06's gap. In our tests on 56 compounds of Tl, Pb or Bi, HSE06 without spin–orbit coupling missed the measured gap by 0.5 eV on average, and was usually too wide.", "Coordinates of k are in the reciprocal axes of the conventional cell.", "The remaining notes are on the crystal's structure and ground state.", "The ground state's two gaps alone don't show whether spin–orbit coupling has inverted the bands.", "Without spin–orbit coupling, the gap in r²SCAN+rVV10 of a compound of Pb, Bi or Po can be far wider than the real one, as it is in PbTe and Bi₂Te₃.", "With spin–orbit coupling a gap in r²SCAN+rVV10 is usually too narrow, unless the bands are inverted, so it needn't be nearer the real one than the gap without."], "caution": "Some of these results are doubtful; see the notes after them.", "values": {"refractive_index_at_long_wavelengths": 3.88, "electronic_permittivity": 15.0, "refractive_index_at_589_nm": 4.8, "refractive_index_at_589_nm_by_polarisation": {"across c": 4.92, "along c": 4.56}, "birefringence_at_long_wavelengths": 0.204, "birefringence_at_589_nm": 0.357, "abbe_number": null, "onset_of_direct_absorption_at_1_per_μm_eV": 1.26, "onset_above_band_gap_eV": 0.5, "onset_of_direct_absorption_at_10_per_μm_eV": 1.72, "direct_absorption_at_589_nm_per_μm": 20, "efficiency_of_an_ideal_solar_cell_0.5_μm_thick_by_direct_absorption_percent": 17.2}, "structure": {"cell": {"a": 8.641, "c": 10.487}, "sites": [["Pb", "9b", 0.1667, 0.8333, 0], ["Ge", "3a", 0, 0, 0.6876], ["Se", "3a", 0, 0, 0.1621], ["Se", "9b", 0.1845, 0.8155, 0.4791]], "relaxed_in": "r²SCAN+rVV10", "starting_structure": "a calculated one from the Alexandria database"}, "ground_state": {"method": "r²SCAN+rVV10", "program": "dft", "energy_above_hull_meV_per_atom": 24, "magnetic_order": "none"}, "notes_on_the_results": {"notes": ["Spin–orbit coupling takes much of HSE06's gap, so this spectrum, which lacks it, may be far from the real one.", "Every transition is moved up by 0.18 eV, which makes the least direct gap 0.75 eV, as in HSE06. That is also its band gap.", "The transition across r²SCAN+rVV10's least direct gap, at the zone-boundary point k = (0, 1, 0.5), is forbidden or nearly so: its Kane energy 2|p|²/m is under 0.01 eV. The first transition at that point whose mean Kane energy is 1 eV or more lies 0.26 eV higher.", "Direct absorption that is under 1 per μm, but can still matter in a thick piece, begins at the least direct gap of 0.75 eV.", "The polarisations' onsets lie close together: their spread, from where one reaches 1 per μm to where all do, is 0.05 eV.", "Up to 8 eV, the mean ε₂, smoothed by 0.1 eV, has a peak of 33 at 3.2 eV.", "Light of 589 nm lies above the direct gap, so the index there is the real part of a complex one, which we haven't tested and which can change fast with the wavelength. The mean index rises by 0.6349 from 656 to 486 nm, for an Abbe number of 6.0, which doesn't count, since the crystal absorbs at or near those wavelengths.", "Sunlight (AM1.5G) offers 57.4 mA/cm² above the band gap of 0.75 eV, of which a film 500 nm thick on a mirror, with no reflection at its front, absorbs 40.1. With only the radiative loss of a perfect absorber with that gap, a film's efficiency would be 17.2%.", "Spin–orbit coupling, which is left out, narrows the least direct gap by 0.35 eV, and may move the onsets by as much. A solar cell's efficiency could be far from this one.", "Spin–orbit coupling may invert these bands, which would make this spectrum's edge false."]}, "run_times": {"this_property": ["HSE06 single point with band energies (8 atoms, 80 k-points, bands at 2 k-points): 53 s on 16 vCPUs (Intel Xeon).", "r²SCAN+rVV10 single point with independent-particle optics (8 atoms, 128 k-points, 101 bands, k·p interpolation between the k-points): 82 s on 4 vCPUs (Intel Xeon).", "r²SCAN+rVV10 single point with independent-particle optics (8 atoms, 128 k-points, 1 k-point for the optics, 13 empty bands): 46 s on 4 vCPUs (Intel Xeon).", "Together these used 23 vCPU-minutes."]}}